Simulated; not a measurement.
{"formula": "Ca5Zn", "space_group": "P4/mmm", "property": "relaxed structure and formation energy", "method": {"name": "r²SCAN", "program": "dft", "known_error": "On alloys and other crystals with few anions or none in our tests, it missed measured formation enthalpies by 0.05 eV per atom and volumes by 1.5% on average. Its competing phases and elements may have used any of our builds. Put on one zero, their energies agreed within 0.13 meV per atom in nine of ten, but about one magnetic run in fifty ended in another state."}, "notes": ["A learned potential took the relaxation's first steps, and DFT finished it. No distortion of lower symmetry was looked for, except any that an order of spins or orbitals brings, so the crystal may be unstable against one.", "The hull is built from a list of measured and predicted phases of these elements, in the same method. Most of those were relaxed by a learned potential and then loosely by DFT, which in a few left the potential's cell as it was.", "The states at the Fermi level are averaged over about 0.1 eV.", "A label such as Ca1 counts that element's sites, in the structure's order.", "The formation energy is relative to fcc Ca and hcp Zn.", "Our list of phases has no other structure of this formula, so none was compared."], "structure": {"cell": {"a": 3.795, "c": 15.236}, "sites": [["Ca", "1a", 0, 0, 0], ["Ca", "2g", 0, 0, 0.3857], ["Ca", "2h", 0.5, 0.5, 0.1918], ["Zn", "1d", 0.5, 0.5, 0.5]], "relaxed_in": "r²SCAN", "before_relaxation": {"source": "a calculated one from the Alexandria database", "space_group": "P4/mmm", "cell": {"a": 3.777, "c": 15.207}, "sites": [["Ca", "1a", 0, 0, 0], ["Ca", "2g", 0, 0, 0.3838], ["Ca", "2h", 0.5, 0.5, 0.1911], ["Zn", "1d", 0.5, 0.5, 0.5]]}}, "values": {"formation_energy_eV_per_atom": -0.073, "energy_above_hull_meV_per_atom": 12, "cohesive_energy_eV_per_atom": 2.05, "band_gap_eV": 0.0, "states_at_fermi_level_per_eV_per_atom": 1.14, "unenhanced_sommerfeld_coefficient_mJ_per_K2_per_mol_of_atoms": 2.68, "density_g_per_cm3": 2.01, "volume_Å3_per_atom": 36.57, "magnetic_order": "none", "dimensions_of_bonding": 3, "is_polar": false, "nearest_neighbours_Å": {"Ca–Zn": 3.2, "Ca–Ca": 3.48}, "neighbours": {"Ca1": "12 Ca (4 at 3.79 and 8 at 3.97 Å) [cuboctahedron]", "Ca2": "4 Zn at 3.20 Å and 9 Ca (1 at 3.48, 4 at 3.79 and 4 at 3.99 Å)", "Ca3": "12 Ca (4 at 3.79, 4 at 3.97 and 4 at 3.99 Å) [cuboctahedron]", "Zn": "8 Ca at 3.20 Å [cube]"}, "shortest_distances_of_other_pairs_Å": {"Zn–Zn": 3.79}, "lowest_mixture_of_other_formulas": [{"formula": "Ca2Zn", "space_group": "I4/mmm", "share_of_atoms": 0.5, "formation_energy_eV_per_atom": -0.171, "structure_is_by_analogy": true}, {"formula": "Ca", "share_of_atoms": 0.5}], "energy_above_that_mixture_meV_per_atom": 12}, "notes_on_the_results": {"notes": ["The relaxed crystal is itself among the listed phases, one from Alexandria.", "No lower state came from starting with parallel or opposed spins."]}, "run_times": {"relaxation_and_ground_state": ["The learned potential PET-MAD, first guess at the structure, which DFT may not use (6 atoms): 12 s on 4 vCPUs (Intel Xeon).", "r²SCAN single point, 10 runs: from 7 s (6 atoms, 243 k-points, light settings) to 38 s (12 atoms, 98 k-points, spin-polarised, light settings) on 4 vCPUs (AMD EPYC), summing to 2.8 min.", "r²SCAN single point, 2 runs (12 atoms, spin-polarised, light settings): 8 s (100 k-points) and 15 s (128 k-points) on 16 vCPUs (AMD EPYC).", "r²SCAN relaxation (6 atoms, 196 k-points, 5 steps): 16 s on 4 vCPUs (AMD EPYC).", "r²SCAN relaxation (6 atoms, 392 k-points, 4 steps): 12 s on 16 vCPUs (AMD EPYC).", "r²SCAN single point with band energies (6 atoms, 256 k-points, bands at 111 k-points): 20 s on 4 vCPUs (AMD EPYC).", "Together these used 24 vCPU-minutes."]}}